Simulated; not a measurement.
{"formula": "YbTe", "space_group": "Fm-3m", "property": "the optical frequencies, with the atoms that move in each", "method": {"name": "lattice dynamics at Γ, starting from the crystal as relaxed in r²SCAN+D4", "program": "our DFT code", "run_in": "r²SCAN+D4", "as_run": ["Our DFT code calculated the vibrations at Γ from displacements in r²SCAN+D4, for the relaxed crystal."], "in_general": "The harmonic frequencies at the zone centre of the primitive cell are calculated in the ground state's own method and magnetic order, for a metal or an insulator. They leave out the longitudinal shift, anharmonicity and the rest of the zone, so they can't show that a crystal is stable. Against 15 or more crystals' measurements, r²SCAN's and HSE06's highest frequency was typically 2 or 3% off, more if soft. Our DFT code gives the force constants, or VASP the forces on displaced atoms, from which our own scripts take them. The scripts impose the crystal's symmetry and the acoustic sum rule, and find the modes."}, "notes": ["Our DFT code calculated the vibrations at Γ from displacements in r²SCAN+D4, for the relaxed crystal."], "values": {"lowest_optical_vibration_at_Γ_in_cm⁻¹": 120, "highest_vibration_at_Γ_without_the_longitudinal_shift_in_cm⁻¹": 120}, "structure": {"cell": {"a": 6.246}, "sites": [["Yb", "4a", 0, 0, 0], ["Te", "4b", 0.5, 0.5, 0.5]], "relaxed_in": "r²SCAN+D4", "starting_structure": "a measured one from the Crystallography Open Database"}, "notes_on_the_results": {"notes": ["Optical vibrations at Γ in cm⁻¹: 120 (×3). Its kinetic energy is 58% Te and 42% Yb.", "Each element's frequency in cm⁻¹, if one of its atoms moved in every primitive cell, all in step, with the other atoms held, as a root mean square over sites and directions: Yb 78 and Te 91. The root mean square of all the frequencies at Γ, with the three acoustic ones as zero, is 85 cm⁻¹."]}, "run_times": {"this_calculation": ["Our DFT code, r²SCAN+D4 finite-difference Γ-point phonons with their ground state (2 atoms, 15×15×15 k-mesh): 17 s on 16 vCPUs (Intel Xeon)."]}}